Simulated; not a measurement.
{"formula": "RbFeNbSe3", "space_group": "P2_1/m", "property": "band gap", "method": {"name": "HSE06, without phonons or spin–orbit coupling", "program": "dft", "known_error": "In our tests on 44 magnetic insulators of 3d metals, HSE06 missed the measured gap, mostly an edge of absorption, by 0.7 eV on average, and was usually too wide."}, "notes": ["Whether the gap is direct is judged in the zone of the magnetic cell, which is twice as large as the crystal's primitive cell and folds its bands.", "HSE06 can open a false gap in a magnetic chalcogenide, pnictide or intermetallic compound of V, Cr, Fe, Co or Ni that is really a metal, or make a real gap far too wide: in one of our tests three times the measured one.", "The remaining notes are on the crystal's structure and ground state.", "r²SCAN's large moments can open a gap in a chalcogenide or pnictide of Fe, Co or Ni that is really a metal, as FeSe is, though a real gap may also be over twice as wide.", "r²SCAN can choose the wrong magnetic order, or give one to a crystal that really has none.", "r²SCAN puts the magnetic metals Cr, Fe and Co too low in energy beside many of their compounds, so this crystal's energy above the hull may be too high."], "caution": "The crystal's structure or ground state is in some doubt; see the notes after the results.", "structure": {"cell": {"a": 8.971, "b": 3.721, "c": 9.904, "beta": 116.37}, "sites": [["Rb", "2e", 0.0078, 0.25, 0.2574], ["Fe", "2e", 0.52, 0.25, 0.6043], ["Nb", "2e", 0.4735, 0.25, 0.1776], ["Se", "2e", 0.3398, 0.25, 0.8695], ["Se", "2e", 0.6874, 0.25, 0.4586], ["Se", "2e", 0.7458, 0.25, 0.8551]], "relaxed_in": "r²SCAN", "starting_structure": "a calculated one from the Open Quantum Materials Database"}, "values": {"band_gap_eV": 0.68, "gap_type": "indirect", "least_direct_gap_eV": 0.74}, "ground_state": {"method": "r²SCAN", "program": "dft", "energy_above_hull_meV_per_atom": 40, "band_gap_eV": 0.28, "magnetic_order": "antiferromagnetic", "kind_of_order_is_decided_in_this_method": false}, "notes_on_the_results": {"notes": ["The remaining notes are on the crystal's structure and ground state.", "The magnetic order is undecided, since the lowest states are too close to rank with confidence.", "The gap depends on the order: in r²SCAN and on the same k-points, another state, with a net moment of 2.0 μB per formula unit, has a gap that is 0.13 eV narrower."]}, "run_times": {"this_property": ["HSE06 single point with band energies, 3 runs (24 atoms, 18 k-points, spin-polarised): from 2.4 min (bands at 7 k-points) to 3.4 min (bands at 9 k-points) on 32 vCPUs (Intel Xeon), summing to 8.8 min.", "PBEsol+U single point, 5 runs (24 atoms, 6 k-points, spin-polarised): 25 to 35 s each on 4 vCPUs (Intel Xeon), summing to 2.4 min.", "PBEsol+U search for the lowest filling of the orbitals (24 atoms, 6 k-points, spin-polarised, light settings): 12 min on 4 vCPUs (Intel Xeon).", "Together these used 5.7 vCPU-hours."]}}